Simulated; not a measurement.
{"formula": "Zr(PO4)F", "space_group": "C2/c", "property": "point defect", "of": {"defect": "N on O's site", "site": ["O", "8f", 0.1553, 0.0084, 0.408]}, "method": {"name": "HSE06 supercell at one k-point, with the atoms held where r²SCAN left them after a search in PBEsol, and corrected for its size", "program": "VASP 6.6.1, with our DFT code for the band gap and the permittivities, and pydefect 0.10.1 for the correction"}, "notes": ["Charges from +1 to −1 were calculated, in a supercell of 70 atoms whose images lie 10.7 Å apart. There, at one mean-value k-point, away from Γ, VASP relaxed eleven defect structures with PBEsol, and then, with r²SCAN, the best at each charge that the defect held. A relaxation stops, often at its first step in the second functional, once it is predicted to gain under 4 meV more in the first or 8 meV in the second, and that gain is counted. One that runs out of steps may have up to 50 meV left. The size correction (after Kumagai and Oba) uses a static permittivity of 7.9 to 10.6 by axis. Of two sites it is on the one that is lowest at a charge of −1, by 0.04 eV in PBEsol. Its other charges were started only there, and on another site its levels may differ.", "Each charge's spin was chosen at a k-point that splits degenerate levels, and in PBEsol unless another came close there, so a higher one may be the true one. Only the nearest neighbours are listed, so longer bonds may be left out.", "The remaining notes are on the crystal's structure and ground state.", "The gap in r²SCAN is typically 20 to 30% too narrow, by our tests."], "caution": "Some of these results are doubtful; see the notes after them.", "values": {"host_band_gap_eV": 6.13, "stable_charges": [1, 0, -1], "transition_levels": [{"charges": "+1/0", "above_valence_band_eV": 1.85, "below_conduction_band_eV": 4.29}, {"charges": "0/-1", "above_valence_band_eV": 2.82, "below_conduction_band_eV": 3.31}]}, "structure": {"cell": {"a": 7.717, "b": 7.373, "c": 7.715, "beta": 117.81}, "sites": [["Zr", "4c", 0.25, 0.25, 0], ["P", "4e", 0, 0.1303, 0.25], ["O", "8f", 0.0978, 0.2494, 0.1585], ["O", "8f", 0.1553, 0.0084, 0.408], ["F", "4e", 0, 0.6632, 0.25]], "relaxed_in": "r²SCAN", "starting_structure": "a guess, made by putting other elements into another crystal's structure, and relaxing or resizing it with learned potentials"}, "ground_state": {"method": "r²SCAN", "program": "our DFT code", "energy_above_hull_meV_per_atom": 7, "magnetic_order": "none"}, "notes_on_the_results": {"notes": ["VASP then ran HSE06 on three of the defect's structures and on the perfect cell, with the atoms held. Those are the states that were stable in r²SCAN or might become so, and the hybrid hasn't tested any other charge. The valence-band top is the perfect cell's highest level, moved by r²SCAN's step from its k-point to the true top, and the gap of 6.1 eV is HSE06's by our DFT code.", "As the Fermi level rises through the gap, the defect's charge goes from +1 to 0, then −1. (+1/0) lies 1.85 eV above the valence-band top and 4.29 eV below the conduction-band bottom. (0/−1) lies 2.82 eV above the valence-band top and 3.31 eV below the conduction-band bottom.", "Counting from the valence-band top, the study from r²SCAN's energies, in the same gap, has (+1/0) at 1.85 eV; (0/−1) at 2.79 eV.", "At a charge of −1, it has 1 P at 1.56 Å and 1 Zr at 1.94 Å, where O had 1 P at 1.54 Å and 1 Zr at 2.05 Å. At a charge of 0, with one unpaired electron and 79% of the atoms' spin on one N, it has 1 P at 1.62 Å and 1 Zr at 2.14 Å, where O had 1 P at 1.54 Å and 1 Zr at 2.05 Å. At a charge of +1, with two unpaired electrons and 81% of the atoms' spin on one N, it has 1 P at 1.69 Å and 1 Zr at 2.37 Å, where O had 1 P at 1.54 Å and 1 Zr at 2.05 Å.", "At a charge of +1 at least one starting structure didn't settle, or rearranged the whole cell, and is left out.", "HSE06 often makes so wide a gap too narrow, by a few tenths of an eV or, in the widest, by over 2 eV, so levels may lie further from one edge or both than is given, and one just inside the true gap may be missed."], "on_the_method": {"known_error": "Only two deep acceptors' levels were checked, which were 0.06 and 0.13 eV deeper than measured."}}, "run_times": {"this_property": ["Our DFT code, r²SCAN single point (14 atoms, 45 k-points): 8 s on 4 vCPUs (Intel Xeon).", "Our DFT code, HSE06 single point with band energies (14 atoms, 45 k-points, bands at 5 k-points): 53 s on 16 vCPUs (Intel Xeon).", "Our DFT code, r²SCAN single point with band energies (14 atoms, 96 k-points, bands at 4 k-points): 11 s on 4 vCPUs (Intel Xeon).", "Our DFT code, r²SCAN DFPT Γ-point phonons, permittivity and Born charges with their ground state (14 atoms, 45 k-points, further k-points of its own for the field's response): 35 s on 16 vCPUs (Intel Xeon).", "pydefect, finite-size charge corrections, 13 runs: 2 to 3 s each on 4 vCPUs, summing to 34 s.", "Its runs, timed or not, include those on the perfect crystal, and the semilocal search for the defect's structures."]}}